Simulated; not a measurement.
{"step": "cyclo[CCHCHCHCHCH]* → CHCHCHCHCCH*", "face": "Mo(111)", "about": "Part of a network of reactions for the thermal atomic layer deposition of Mo on itself. The slab was cut from the crystal at rev-vdW-DF2's lattice (a = 3.149 Å), and is 9.7 Å thick, with its lowest 50% of atoms held. In rev-vdW-DF2 its surface energy is 8% above that of the lowest face that was tried, (110). In rev-vdW-DF2's tests of this slab with Cl, CO and an adatom, a finer k-mesh than the energies' moved an energy of adsorption by up to 0.03 eV (1.5%), a wider cell (where the site was the same) by 0.010 eV (0.6%), and more held layers by 0.06 eV (3.7%), where the percentages are of those energies' mean size.", "method": "Plane-wave PAW DFT in our DFT code. rev-vdW-DF2 made the structures and vibrations, from starts that learned potentials proposed, and r²SCAN+rVV10, optB88-vdW and RPBE are single points on those structures. optB88-vdW is close kin to rev-vdW-DF2, so their agreement shows little, and RPBE has no dispersion, so it binds large fragments too weakly. A star marks what is adsorbed. Each fragment is alone in its cell on a clean face, where a film that grows is crowded and rough. Energies are electronic, with no zero-point energy unless they say so. The slab is Mo84, with its lowest 42 atoms held, in a cell of 1.20 nm² by 25 Å, with a dipole correction. Its k-mesh is 2×2 shifted for structures and 3×3 shifted for energies, which are extrapolated from a Gaussian smearing of 0.2 eV. Each energy had a search for lower electronic states. rev-vdW-DF2's also tested for a magnet, and the other methods have spin only where it found one. Wavenumbers are with the slab held still, so by the reduced mass the stretch of a bond to one of its atoms is too low, by up to about half where that atom is much the lighter. Reactants and products are each at their lowest found, and apart, from runs that aren't among those timed here. Atoms count as bonded within 1.22 times the sum of their covalent radii plus 0.1 Å, and hollows of different stacking aren't told apart.", "search": "The learned potential PET-MAD began 18 scans and 40 guesses with the bonds half made, and refined the lowest, which it also tried at 24 other places. Another learned potential climbed from 32 copies of the lowest tops. DFT tried 1 of the lowest paths, and a lower one may exist. Moves between sites and conformers are taken to be faster than the step. One calculator jumped between all these structures, which is the likely cause of any warning on its trajectory's energy.", "known_errors": ["Against 15 barriers of small molecules on Ru, Rh, Ir and NiAl, derived from measurements (three are those of functionals that match molecular beams, one of them RPBE), the mean absolute error was 0.41 eV (46% of the mean size) in rev-vdW-DF2, 0.50 (55%) in r²SCAN+rVV10, 0.35 (39%) in optB88-vdW and 0.16 (18%) in RPBE. On average rev-vdW-DF2 put the 7 from the gas 0.56 eV (77%) too low, the 5 splittings on the surface 0.29 eV (31%) too low and the 3 recombinations 0.28 eV (22%) too high. In rev-vdW-DF2, 29 differences between them of over 0.2 eV (0.87 on average) were 58% off, and 86% had the right sign. So rev-vdW-DF2 missed our pass mark (0.2 eV and 25%, with differences under 50% off and 85% right in sign). RPBE met it. Trends between faces are barely tested. No measured case had a halogen, a precursor or a large ligand, or was on Mo or a silicide.", "A random 162 steps were searched again on PET-MAD alone, about three times as hard and from another seed. In rev-vdW-DF2 its top was over 0.1 eV lower (about 14% of a typical barrier) in 24, and that much higher in 11. Only 10 of the lower ones were converged saddles that lead to the products, and those were at most 0.5 eV lower.", "As a test of the program alone, VASP made r²SCAN+rVV10 single points on the same structures for 1099 steps of smaller fragments without spin. Its barriers differed from our DFT code's by a mean 0.004 eV (0.6% of their mean size), and by at most 0.03."], "outcome": "The top is a saddle that was converged on DFT's forces, with a negative curvature along its mode. DFT relaxations from its two sides gave the structures before and after it. Those could stop at 0.05 eV/Å, so either may be a shelf and no true minimum.", "top_above_the_reactants_eV": {"rev-vdW-DF2": 0.55, "r²SCAN+rVV10": 0.58, "optB88-vdW": 0.58, "RPBE": 0.6, "range": "0.05 eV, 9% of their mean size (0.03 eV without RPBE)"}, "reaction_energy_eV": {"rev-vdW-DF2": -0.45, "r²SCAN+rVV10": -0.5, "optB88-vdW": -0.41, "RPBE": -0.4, "range": "0.10 eV, 23% of their mean size (0.09 eV without RPBE)", "signs": "agree"}, "rates": {"about": "By transition-state theory, at kT/h over the highest in free energy of the top and the two sides, with no tunnelling, diffusion or count of equivalent paths. Where two fragments meet, a constant is per site, and is to be multiplied by both coverages. The adsorbate's atoms vibrate harmonically on a rigid slab, with imaginary modes and those under 50 cm⁻¹ raised to that, which understates the entropy of what is loosely bound.", "°C": [200, 300, 400], "forward": {"rev-vdW-DF2_zero_point_change_to_the_top_eV": -0.07, "rev-vdW-DF2_prefactor_over_the_top_at_300_°C_per_s": "8.2e+12", "log10_rate_constant_per_s": {"rev-vdW-DF2": [7.7, 8.7, 9.4], "r²SCAN+rVV10": [7.4, 8.4, 9.2], "optB88-vdW": [7.4, 8.4, 9.2], "RPBE": [7.3, 8.3, 9.1], "range": [0.4, 0.4, 0.3], "range_without_RPBE": [0.3, 0.3, 0.2]}}, "backward": {"rev-vdW-DF2_zero_point_change_to_the_top_eV": -0.02, "rev-vdW-DF2_prefactor_over_the_top_at_300_°C_per_s": "6.7e+12", "log10_rate_constant_per_s": {"rev-vdW-DF2": [2.3, 4.2, 5.5], "r²SCAN+rVV10": [1.5, 3.5, 4.9], "optB88-vdW": [2.4, 4.2, 5.5], "RPBE": [2.4, 4.2, 5.5], "range": [0.9, 0.7, 0.6], "range_without_RPBE": [0.9, 0.7, 0.6]}}}, "in_rev-vdW-DF2": {"apart": {"cyclo[CCHCHCHCHCH]*": "C to 2 Mo (×4); C to 1 Mo (×2)", "CHCHCHCHCCH*": "C to 4 Mo (×2); C to 1 Mo (×2); C to 2 Mo (×2)"}, "along_the_path": {"before": {"eV_against_the_top_on_the_structures_mesh": -0.54, "parting_C2–C4_Å": 1.5, "bonded": "C to 2 Mo (×4); C to 1 Mo (×2)"}, "top": {"eV_against_the_top_on_the_structures_mesh": 0.0, "parting_C2–C4_Å": 2.07, "bonded": "C to 3 Mo (×2); C to 2 Mo (×3); C to 1 Mo"}, "after": {"eV_against_the_top_on_the_structures_mesh": -1.01, "parting_C2–C4_Å": 3.21, "bonded": "C to 4 Mo (×2); C to 2 Mo (×2); C to 1 Mo (×2)"}}, "at_the_top": {"bonds_to_the_slab_Å": {"C1–Mo(s)": [2.13, 2.32, 2.56], "C2–Mo(s)": [2.33, 2.43, 2.58], "C4–Mo(s)": [2.06, 2.33], "C6–Mo(s)": [2.47, 2.66], "C8–Mo(s)": [2.23], "C10–Mo(s)": [2.36, 2.61]}, "own_bonds_Å": {"C1–C2": 1.47, "C4–C6": 1.46, "C6–C8": 1.43, "C1–C10": 1.46, "C8–C10": 1.43}, "bader_charge_e": -1.85, "bader_charges_e": {"C1": -0.57, "C2": -0.43, "C4": -0.46, "C6": -0.17, "C8": -0.17, "C10": -0.2}, "work_function_eV": {"clean": 4.27, "with_it": 3.88}, "d_band_centre_of_the_bonded_atoms_when_clean_eV": -0.17, "largest_move_of_a_slab_atom_Å": 0.14, "wavenumbers_cm-1": "407i 166 208 217 232 235 324 374 420 427 515 564 687 689 732 796 849 883 896 920 1028 1083 1093 1162 1183 1301 1353 1371 2693 2877 3006 3010 3067", "structure_Å": "C1 0.00 0.00 0.84; C2 -1.21 -0.80 1.09; H3 -1.56 -0.70 2.13; C4 -0.40 -2.68 1.40; H5 -1.02 -3.31 2.10; C6 0.97 -2.51 1.88; H7 1.37 -3.38 2.41; C8 1.61 -1.28 2.23; H9 2.44 -1.31 2.94; C10 1.18 -0.03 1.69; H11 1.61 0.89 2.10; Mo(s) -0.28 -0.90 -1.54; Mo(s) 1.40 1.06 -0.68; Mo(s) -1.22 1.55 0.04; Mo(s) -2.86 -0.42 -0.65; Mo(s) -1.95 -2.76 0.06; Mo(s) 0.56 -3.35 -0.62; Mo(s) 2.30 -1.39 0.12"}}, "run_times": ["a search for a fragment's poses with the learned potential PET-MAD (95 atoms): 618 s on 16 vCPUs (AMD EPYC).", "a search for a step's saddles with the learned potential PET-MAD (95 atoms): 326 s on 16 vCPUs (AMD EPYC).", "rev-vdW-DF2 search for a saddle and its ends in our DFT code, with the learned potential PET-MAD choosing the steps (95 atoms): 1,033 s on 16 vCPUs (AMD EPYC).", "rev-vdW-DF2 relaxation of a slab in our DFT code (84 atoms): 71 s on 16 vCPUs (Intel Xeon).", "rev-vdW-DF2 single point on a slab in our DFT code, with a search for lower electronic states, 3 runs (84 to 95 atoms): 55 to 929 s each on 16 vCPUs (AMD EPYC, Intel Xeon).", "r²SCAN+rVV10 single point on a slab in our DFT code, with a search for lower electronic states, 2 runs (84 to 95 atoms): 183 to 498 s each on 16 vCPUs (AMD EPYC, Intel Xeon).", "optB88-vdW single point on a slab in our DFT code, with a search for lower electronic states, 2 runs (84 to 95 atoms): 81 to 151 s each on 16 vCPUs (AMD EPYC, Intel Xeon).", "RPBE single point on a slab in our DFT code, with a search for lower electronic states, 2 runs (84 to 95 atoms): 86 to 168 s each on 16 vCPUs (Intel Xeon).", "searches for saddles and their ends with a learned potential, and not DFT (95 atoms): 31 s on one shared H100.", "rev-vdW-DF2 force constants of an adsorbate by finite differences in our DFT code, 2 runs (95 atoms): 769 to 784 s each on 16 vCPUs (AMD EPYC)."]}